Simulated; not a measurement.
{"formula": "Y2(CN2)3", "space_group": "C2/m", "property": "point defect", "of": {"defect": "La on Y's site"}, "method": {"name": "DD-RSH-CAM supercell at one k-point, with the atoms held where r²SCAN left them after a search in PBEsol, and corrected for its size", "program": "VASP 6.6.1, with our DFT code for the band gap and the permittivities, and pydefect 0.10.1 for the correction", "known_error": "This sort of defect wasn't checked systematically, but donors' levels deeper than 0.1 eV were 0.4 eV from measured ones on average, and anion vacancies' 0.2 eV."}, "notes": ["Charges from +2 to −2 were calculated, in a supercell of 66 atoms whose images lie 10.1 Å apart. There, at one mean-value k-point, away from Γ, VASP relaxed twelve defect structures with PBEsol, and then, with r²SCAN, the best at each charge that the defect held. A relaxation stops, often at its first step in the second functional, once it is predicted to gain under 4 meV more in the first or 8 meV in the second, and that gain is counted. One that runs out of steps may have up to 50 meV left. The size correction (after Kumagai and Oba) uses a static permittivity of 7.9 to 15.9 by axis.", "Where La has a partly filled d or f shell, its levels are less sure, since its structures and spins are r²SCAN's, and a hybrid too can misplace such a shell.", "An electron that might trap itself beside it wasn't sought. Only the nearest neighbours are listed, so longer bonds may be left out.", "The remaining notes are on the crystal's structure and ground state.", "The gap in r²SCAN is typically 20 to 30% too narrow, by our tests."], "caution": "Some of these results are doubtful; see the notes after them.", "structure": {"cell": {"a": 14.299, "b": 3.779, "c": 5.22, "beta": 95.95}, "sites": [["Y", "4i", 0.1342, 0, 0.5704], ["C", "2a", 0, 0, 0], ["C", "4i", 0.3284, 0, 0.9057], ["N", "4i", 0.0118, 0, 0.2354], ["N", "4i", 0.31, 0, 0.6682], ["N", "4i", 0.3434, 0, 0.1377]], "relaxed_in": "r²SCAN", "starting_structure": "a calculated one from the Materials Cloud three-dimensional crystals database, as copied in the data set Massive Atomic Diversity"}, "values": {"host_band_gap_eV": 4.54, "stable_charges": null, "transition_levels": [{"charges": "+1/0", "above_valence_band_eV": null, "below_conduction_band_eV": null}]}, "ground_state": {"method": "r²SCAN", "program": "our DFT code", "energy_above_hull_meV_per_atom": 0, "magnetic_order": "none"}, "notes_on_the_results": {"notes": ["VASP then ran DD-RSH-CAM on two of the defect's structures and on the perfect cell, with the atoms held. Those are the states that were stable in r²SCAN or might become so, and the hybrid hasn't tested any other charge. The valence-band top is the perfect cell's highest level, moved by r²SCAN's step from its k-point to the true top, and the gap of 4.5 eV is DD-RSH-CAM's by our DFT code. DD-RSH-CAM's share of exact exchange falls from 100% at short range to 24% at long range, which is the inverse of the crystal's electronic permittivity, and is half way between at 0.3 Å.", "The study in r²SCAN has these doubts. A hole traps itself beside it by 0.38 eV, and in the perfect crystal by 0.38 eV, so the defect hardly binds it, and the energy and levels at a charge of +1 aren't counted. The hybrid ran only on its structures, so a level beside a charge of +1 isn't settled here either.", "As the Fermi level rises through the gap, the defect's charge seems to go from +1 to 0. (+1/0) isn't settled, and came out 0.69 eV above the valence-band top and 3.85 eV below the conduction-band bottom. No negative state was found to be stable in the gap.", "Counting from the valence-band top, the study from r²SCAN's energies, in HSE06's gap of 3.6 eV, has (+1/0) at 0.37 eV. That puts (+1/0) 3.19 eV below HSE06's conduction-band bottom. That study's energy at a charge of +1 isn't plain r²SCAN's, whose self-interaction tends to spread a carrier. The trapped hole's energy is taken from its orbital, as calculated in the same structure without that carrier. Not all of that study's levels are settled.", "At a charge of 0, it has 7 N at 2.43 to 2.62 Å, where Y had 7 N at 2.34 to 2.51 Å. At a charge of +1, with one unpaired electron and 63% of the atoms' spin on two N, it has 7 N at 2.43 to 2.66 Å, where Y had 7 N at 2.34 to 2.51 Å.", "With self-interaction taken out, the study in r²SCAN traps a hole 0.37 eV from the valence-band top, at a charge of +1. Methods can differ by half an eV or more on such a carrier, even on one structure."]}, "run_times": {"this_property": ["Our DFT code, r²SCAN DFPT permittivity and Born charges with their ground state (11 atoms, 135 k-points, further k-points of its own for the field's response): 9 s on 16 vCPUs (Intel Xeon).", "Our DFT code, RPA@r²SCAN dielectric matrix at one q-point with its ground state (11 atoms, 6 k-points, 1,259 empty bands, 150 eV screening cutoff): 17 s on 16 vCPUs (AMD EPYC).", "Our DFT code, DD-RSH-CAM single point (11 atoms, 72 k-points): 26 s on 16 vCPUs (AMD EPYC).", "Our DFT code, DD-RSH-CAM's screened stand-in single point with band energies (11 atoms, 72 k-points, bands at 3 k-points): 58 s on 16 vCPUs (AMD EPYC).", "Our DFT code, r²SCAN single point (11 atoms, 72 k-points): 6 s on 4 vCPUs (Intel Xeon).", "Our DFT code, HSE06 single point with band energies (11 atoms, 72 k-points, bands at 3 k-points): 37 s on 16 vCPUs (AMD EPYC).", "Our DFT code, r²SCAN single point with band energies (11 atoms, 162 k-points, bands at 4 k-points): 8 s on 4 vCPUs (AMD EPYC).", "Our DFT code, r²SCAN DFPT Γ-point phonons, permittivity and Born charges with their ground state (11 atoms, 135 k-points, further k-points of its own for the field's response): 19 s on 16 vCPUs (AMD EPYC).", "pydefect, finite-size charge corrections, 16 runs: 2 to 3 s each on 4 vCPUs, summing to 37 s.", "Its runs, timed or not, include those on the perfect crystal, and the semilocal search for the defect's structures."]}}